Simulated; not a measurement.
{"formula": "La3Cu2Zn7", "space_group": "R-3m", "property": "orbital make-up of the electronic states", "method": {"name": "r²SCAN, with Löwdin's projections of the states", "program": "our DFT code", "known_error": "In our tests on 61 crystals, our DFT code and VASP agreed within 0.05 eV on a centre and 1 point on a share nine times in ten, but another choice of orbitals often changes a share by 10 to 60% of itself, and typically moves a centre by 0.1 eV, or by 0.3 for an early metal's d and 0.7 for a metal's p."}, "notes": ["Our DFT code projects the states on free atoms' orbitals, made orthogonal by Löwdin's method, and our own script averages over energy, so counts and shares are approximate.", "A shell's centre is the mean energy of the middle 80% of its filled states, over all its element's atoms, and its marks are the means around their 10% and 90% points. Its count includes its share of the bonds, so a formally empty shell has one too.", "In our tests against measurement (in arXiv:1505.05245 and arXiv:2007.11150), r²SCAN put the d states of Zn and Cd 1.6 to 3.2 eV too high.", "Energies are from the Fermi level, and states are counted down to −12 eV, or −17 for La 5d and Zn 3d. A shell may have gaps between its marks, so its centre is a mean and needn't be a level. Weight in a distant band can pull a mark far out, and the centre too.", "Densities of states are of both spins, and are converged to about 5%, except beside narrow peaks and in dips. Those at the Fermi level are averaged over about 0.1 eV, so beside a steep edge they take in its tail.", "The rest of the states lies in shells that aren't named, such as most elements' outer s, or in no orbital, as between the atoms. Most metals' empty p shells aren't projected on, so their neighbours' counts and shares take in part of that weight.", "The d shell of La is wide enough to take in part of the neighbours' states, so its weight in the filled states and at the Fermi level can be too high.", "The f shell of La is empty in the free atom, so its count is mixed in from other states, and its weight in the filled states and at the Fermi level depends much on the projection."], "values": {"filled_shells": {"La 5d": {"electrons_per_atom": 2.9, "centre_eV": -1.89, "lower_mark_eV": -6.0, "upper_mark_eV": -0.2}, "La 4f": {"electrons_per_atom": 0.2, "centre_eV": -1.26, "lower_mark_eV": -4.9, "upper_mark_eV": -0.1}, "Cu 3d": {"electrons_per_atom": 9.8, "centre_eV": -3.1, "lower_mark_eV": -3.8, "upper_mark_eV": -2.5}, "Zn 3d": {"electrons_per_atom": 10.0, "centre_eV": -7.28, "lower_mark_eV": -7.7, "upper_mark_eV": -6.9}}, "states_at_the_fermi_level_per_eV_per_atom": 0.58, "mean_states_per_eV_per_atom_in_ranges_from_the_fermi_level": {"−1.5 to 0 eV": 0.51, "−0.3 to 0 eV": 0.61, "0 to 0.3 eV": 0.54, "0 to 1.5 eV": 0.52}, "shares_at_the_fermi_level_percent": {"La 5d": 51, "La 4f": 6, "Cu 3d": 3, "Zn 3d": 1, "the rest": 39}, "states_at_the_fermi_level_per_eV_per_atom_of_its_element": {"La 5d": 1.17, "La 4f": 0.14, "Cu 3d": 0.091, "Zn 3d": 0.013}}, "structure": {"cell": {"a": 5.471, "c": 26.184}, "sites": [["La", "3a", 0, 0, 0], ["La", "6c", 0, 0, 0.1471], ["Cu", "6c", 0, 0, 0.334], ["Zn", "3b", 0, 0, 0.5], ["Zn", "18h", 0.1673, 0.8327, 0.2562]], "relaxed_in": "r²SCAN", "starting_structure": "a calculated one from the Alexandria database"}, "ground_state": {"method": "r²SCAN", "program": "our DFT code", "energy_above_hull_meV_per_atom": 57, "magnetic_order": "none"}, "notes_on_the_results": {"notes": ["Within 1.5 eV of the Fermi level the density of states, per eV and atom and averaged over about 0.1 eV, is highest (0.70) at −0.50 eV. Within 1.5 eV of the Fermi level it is lowest (0.29) at −1.30 eV."]}, "run_times": {"this_property": ["Our DFT code, r²SCAN single point with density of states (12 atoms, 8×8×8 k-mesh, 14×14×14 k-mesh for the density of states): 44 s on 16 vCPUs (AMD EPYC)."]}}